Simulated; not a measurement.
{"formula": "La8Ge5Si", "space_group": "I-4", "property": "plasma frequency and Fermi velocity", "method": {"name": "r²SCAN", "program": "The DFT code and BoltzTraP2 26.3.1", "known_error": "In our tests on 28 metals, its plasma frequencies missed the measured ones by 13% in the median and were mostly too high, most of all in the magnets Fe and FeSn, at 1.7 and 2.6 times the measured."}, "notes": ["BoltzTraP2 interpolated the bands from 4122 irreducible k-points. The sums over the Fermi surface are at 300 K, without spin–orbit coupling. The plasma frequency is Drude's, unscreened. All electrons are taken to have one mean free path λ, which isn't calculated. Correlations that make electrons heavier are left out."], "caution": "Some of these results are doubtful; see the notes after them.", "structure": {"cell": {"a": 9.391, "c": 9.382}, "sites": [["La", "8g", 0.0653, 0.1851, 0.309], ["La", "8g", 0.0658, 0.3159, 0.9412], ["Ge", "2a", 0, 0, 0], ["Ge", "8g", 0.1253, 0.2502, 0.625], ["Si", "2c", 0, 0.5, 0.25]], "relaxed_in": "r²SCAN", "starting_structure": "a calculated one from the Alexandria database"}, "values": {"plasma_frequency_eV": 0.46, "rms_fermi_velocity_1e5_m_per_s": 3.46, "resistivity_times_mean_free_path_1e-16_ohm_m2": 880, "lowest_plasma_frequency_eV": 0.45, "highest_plasma_frequency_eV": 0.46, "resistivity_times_mean_free_path_along_best_axis_1e-16_ohm_m2": 857, "resistivity_times_mean_free_path_along_worst_axis_1e-16_ohm_m2": 929}, "ground_state": {"method": "r²SCAN", "program": "dft", "energy_above_hull_meV_per_atom": 0, "magnetic_order": "none"}, "notes_on_the_results": {"notes": ["The plasma frequency is 0.46 eV in the ab plane and 0.45 along c, with a root mean square of 0.46. On their own k-mesh, these sums have 0.020 states per eV and atom at the Fermi level.", "The resistivity times λ is 857 × 10⁻¹⁶ Ω m² in the ab plane and 929 along c, with a harmonic mean of 880.", "In this method it has few carriers, whose number rests on a slight overlap of the bands, so these figures are only rough.", "The remaining notes are on the crystal's structure and ground state.", "The ground state's bands, in r²SCAN, touch or overlap only slightly, and that functional can close a real gap."]}, "run_times": {"this_property": ["r²SCAN single point with band energies, 13 runs (14 atoms, 108 k-points): from 20 s (bands at 32 k-points) to 4.2 min (bands at 1,437 k-points) on 16 vCPUs, summing to 25 min.", "BoltzTraP2, band interpolation and Boltzmann transport, 5 runs (14 atoms, 9 bands): from 2 s (32 irreducible k-points) to 12 s (1,437 irreducible k-points) on 4 vCPUs (AMD EPYC), summing to 23 s.", "BoltzTraP2, band interpolation and Boltzmann transport (14 atoms, 9 bands, 4,122 irreducible k-points): 70 s on 32 vCPUs (AMD EPYC).", "Together these used 7.3 vCPU-hours."]}}